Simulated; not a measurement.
{"formula": "Nb3Co2Si", "space_group": "Fd-3m", "property": "Bader charges", "method": {"name": "r²SCAN, with Bader's analysis of the density", "program": "our DFT code", "known_error": "In our tests on over 100 crystals, our DFT code's and VASP's mean charges of an element differed by 0.01 e in the median, and by about 0.3 e at most, in perchlorates, where our DFT code's match a calculation with all the electrons."}, "notes": ["A Bader charge is not an oxidation state: in a salt it's usually smaller, and in an alloy it also counts how the atoms share the space.", "Our own script averages the atoms' charges, and gives any maximum of the density on a bond between two like atoms of a non-metal or metalloid to those atoms.", "Electrons between the atoms, as in an electride, count as an atom's unless the density has a maximum there.", "The remaining notes are on the crystal's structure and ground state.", "r²SCAN puts the magnetic metals Cr, Fe and Co too low in energy beside many of their compounds, so one that has been made can seem unstable, most of all where that element is among its competing phases.", "r²SCAN can give a metal moments that are too large, or that the real one lacks, and can choose the wrong order."], "values": {"mean_charges_e": {"Nb": 0.64, "Co": -0.74, "Si": -0.43}, "mean_basin_volumes_Å3": {"Nb": 16.0, "Co": 12.7, "Si": 12.9}}, "structure": {"origin_choice": 2, "cell": {"a": 11.143}, "sites": [["Nb", "48f", 0.4234, 0.125, 0.125], ["Co", "32e", 0.2057, 0.2057, 0.2057], ["Si", "16c", 0, 0, 0]], "relaxed_in": "r²SCAN", "starting_structure": "a calculated one from the Materials Project"}, "ground_state": {"method": "r²SCAN", "program": "our DFT code", "energy_above_hull_meV_per_atom": 64, "magnetic_order": "ferromagnetic"}, "run_times": {"this_property": ["Our DFT code, r²SCAN single point with Bader charges (24 atoms, 8×8×8 k-mesh, spin-polarised): 66 s on 16 vCPUs (AMD EPYC)."]}}